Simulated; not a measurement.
{"material": "amorphous Sb₄₁Se₅₉", "family": "selector and phase-change alloys", "design": {"base": "Se", "second": "Sb", "second_percent": 41, "third": null, "third_percent": 0, "fourth": null, "fourth_percent": 0}, "nominal_atomic_percent": {"Sb": 41.0, "Se": 59.0}, "method": "One cell of this glass, which learned potentials quenched from the melt and DFT then relaxed. One cell's values scatter about the glass's. The melts were cooled under a load, which was chosen to bring six trial glasses near their measured densities. So fast a quench leaves more disorder than a real glass has, and the composition may really crystallise or unmix. VASP then calculated the cells in r²SCAN+rVV10 at one k-point, without spin. A cell counts as relaxed if no force is over 0.15 eV/Å. A learned potential proposes how the ions follow a strain or a field, and directions in which it slides are pinned. That can leave one cell's modulus a fifth too high. The moduli are Voigt's averages, an upper bound. Neighbours are counted within 0.4 Å of the sum of their covalent radii but not across four-membered rings, and their means are over the atoms. The mean bond length averages each kind of bond's median. The formation energy is from the elements' crystals and molecules, whose runs had their own cutoff and k-meshes, with no correction. The electrons' responses are plain r²SCAN's. The spectrum is of independent electrons on a finer mesh, with the empty bands raised by HSE06's shift. Tauc's line is fitted where α is 100,000 to 400,000 per cm. The index is at 1550 nm, from that spectrum alone. The index leaves out the defects' absorption, below the Tauc gap or under 0.25 eV in r²SCAN. A nearly gapless cell's index can be a fifth from the others'.", "check_against_measurements": {"summary": "Against measurements on chalcogenide films and glasses, this method's mean error, and its root-mean-square error in a change, were: density 3% low and 4% (32 cases, and 1 with no value); Young's modulus 14% low and 20% (32 cases); index 7% high and 11% (18 cases); dielectric constant κ 4% high and 24% (8 cases, and 2 with no value); Tauc gap 22% low and 29% (27 cases). Over amorphous materials of all sorts, they were 1% high and 2% for 50 bond lengths, and 1% high and 13% for 53 coordination numbers. Between like materials the Tauc gap did no better than predicting no change. There were too few cases to judge dielectric constant κ. No formation energy or thermal conductivity was compared.", "properties": {"density": {"bar": "met", "least_change_taken_as_resolved": "10%"}, "Young's modulus": {"bar": "missed, with an error in a change of 20%, against a bar of 13% and 44% for predicting no change", "least_change_taken_as_resolved": "22%"}, "refractive index": {"bar": "missed, with an error in a change of 11%, against a bar of 3.5% and 22% for predicting no change", "least_change_taken_as_resolved": "13%"}, "mean bond length": {"bar": "missed, with an error in a change of 2.7% among films, against a bar of 2% and 22% for predicting no change", "least_change_taken_as_resolved": "4%"}, "mean coordination number": {"bar": "missed, with an error in a change of 13% (15% among films), against a bar of 10% and 69% for predicting no change", "least_change_taken_as_resolved": "17%"}}, "failed": {"Tauc gap, between like materials": "an error in a change of 29%, against a bar of 9% and 24% for predicting no change"}}, "atoms_in_the_cell": {"Sb": 42, "Se": 60}, "density_g_per_cm3": 5.166, "youngs_modulus_gpa": 17.932, "mean_coordination": 2.569, "mean_bond_length_angstrom": 2.638, "formation_energy_ev_per_atom": -0.186, "static_dielectric_constant": 26.961, "refractive_index": 3.26, "tauc_gap_ev": 1.427, "bulk_modulus_gpa": 14.766, "shear_modulus_gpa": 6.91, "electronic_dielectric_constant": 9.955, "hse06_gap_between_levels_at_gamma_ev": 1.519, "failures": [], "structure_from_the_learned_potential": {"cubic_cell_side_angstrom": 14.561, "positions_angstrom": {"Sb": [[2.273, 5.828, 6.387], [11.098, 6.233, 13.441], [0.682, 9.347, 4.261], [2.647, 6.087, 12.478], [1.284, 2.311, 5.076], [3.136, 2.533, 13.907], [3.101, 12.838, 14.229], [2.822, 4.487, 2.712], [6.581, 14.019, 0.714], [4.769, 1.181, 3.757], [0.942, 13.008, 5.137], [13.721, 13.606, 1.723], [8.498, 3.389, 9.989], [7.612, 5.009, 5.606], [10.067, 0.023, 0.361], [0.008, 10.526, 12.022], [12.202, 4.777, 9.822], [13.094, 14.177, 12.339], [13.481, 3.317, 13.43], [13.137, 1.145, 7.763], [7.866, 10.395, 3.5], [4.468, 1.931, 8.067], [2.574, 9.191, 0.691], [10.862, 9.026, 5.459], [1.201, 3.679, 9.461], [5.24, 7.763, 3.95], [14.179, 10.532, 8.032], [9.728, 7.829, 1.943], [9.706, 13.541, 8.116], [3.487, 9.983, 7.004], [5.468, 8.99, 12.465], [6.354, 4.656, 13.315], [10.475, 3.586, 1.219], [7.948, 11.604, 12.919], [13.37, 9.725, 1.349], [6.848, 7.311, 9.576], [9.457, 9.889, 10.07], [12.647, 7.411, 8.705], [9.735, 1.566, 4.944], [6.311, 13.496, 6.104], [4.491, 12.905, 10.181], [11.859, 5.302, 5.518]], "Se": [[9.806, 5.538, 10.596], [3.695, 3.888, 5.31], [0.139, 0.384, 14.282], [12.241, 13.41, 8.576], [13.547, 5.554, 11.932], [10.478, 10.394, 3.138], [4.68, 7.481, 6.52], [9.599, 13.545, 5.494], [2.613, 10.604, 12.829], [4.033, 14.32, 12.327], [8.331, 8.342, 5.151], [4.369, 7.027, 14.129], [13.606, 0.461, 5.226], [5.947, 11.098, 6.891], [3.109, 5.305, 8.761], [4.015, 3.903, 11.762], [10.922, 2.782, 13.306], [2.761, 7.132, 3.159], [11.741, 8.753, 10.733], [1.435, 12.424, 7.636], [5.279, 11.59, 0.33], [12.433, 11.907, 0.179], [0.847, 8.538, 6.779], [6.055, 0.229, 9.296], [7.385, 2.366, 5.899], [10.124, 11.949, 11.456], [7.643, 7.511, 12.066], [13.621, 1.824, 11.102], [9.659, 10.975, 7.728], [12.454, 7.413, 4.073], [7.438, 8.927, 1.363], [6.457, 11.215, 10.666], [0.117, 4.025, 7.076], [3.006, 10.614, 4.54], [8.385, 1.63, 1.489], [3.843, 0.19, 6.139], [0.976, 9.31, 9.971], [11.007, 8.759, 14.376], [13.549, 11.306, 4.922], [6.452, 4.754, 9.144], [2.448, 1.15, 2.654], [0.321, 12.867, 10.988], [10.475, 6.676, 7.292], [7.583, 2.657, 12.286], [5.572, 13.252, 3.565], [10.848, 2.322, 7.27], [9.739, 4.794, 4.091], [0.321, 4.135, 3.482], [1.124, 11.141, 1.806], [4.388, 7.883, 10.364], [2.221, 1.3, 9.173], [12.572, 5.409, 0.875], [1.647, 4.658, 14.54], [5.316, 3.061, 0.621], [0.375, 8.023, 14.526], [7.634, 14.126, 12.823], [8.791, 5.518, 0.412], [11.711, 0.587, 2.325], [8.642, 12.554, 1.36], [6.282, 5.442, 3.385]]}}, "structure_relaxed_by_dft": {"cubic_cell_side_angstrom": 14.685, "positions_angstrom": {"Sb": [[2.261, 5.964, 6.267], [10.954, 6.229, 13.577], [0.561, 9.492, 4.448], [2.337, 6.446, 12.683], [1.348, 2.246, 5.129], [3.072, 2.619, 13.943], [3.31, 13.223, 0.267], [2.556, 4.671, 2.642], [6.891, 13.953, 0.641], [4.393, 0.505, 2.425], [1.222, 13.09, 5.457], [13.802, 13.575, 1.769], [8.429, 3.388, 10.128], [7.787, 5.062, 5.687], [10.283, 0.017, 0.497], [0.343, 10.706, 12.307], [12.094, 4.46, 10.126], [13.424, 14.382, 12.434], [13.521, 3.424, 13.814], [13.219, 1.313, 7.908], [7.415, 10.072, 4.123], [4.464, 1.805, 8.24], [2.503, 9.076, 0.795], [11.43, 9.131, 5.346], [1.345, 3.943, 9.541], [5.316, 8.055, 3.804], [14.452, 10.731, 8.393], [9.707, 7.9, 1.961], [9.83, 13.624, 8.114], [3.531, 10.056, 7.112], [5.365, 9.183, 12.536], [6.052, 4.654, 12.915], [10.429, 3.678, 1.28], [8.154, 11.561, 12.869], [12.94, 9.788, 1.194], [6.874, 7.413, 9.668], [9.778, 9.68, 9.763], [13.161, 6.844, 8.857], [9.857, 1.689, 4.969], [6.135, 13.688, 5.954], [4.329, 13.085, 10.812], [12.224, 5.239, 5.426]], "Se": [[9.787, 5.576, 10.535], [3.664, 4.105, 5.069], [0.22, 0.248, 14.53], [12.349, 13.689, 8.76], [13.506, 5.467, 12.088], [11.082, 10.435, 3.006], [4.656, 7.625, 6.351], [9.833, 13.811, 5.518], [2.814, 10.8, 13.142], [4.307, 14.587, 12.939], [8.927, 8.272, 5.235], [4.35, 7.108, 14.146], [13.872, 0.508, 5.492], [5.905, 11.282, 6.98], [3.275, 5.388, 8.584], [3.881, 3.682, 11.709], [10.934, 2.945, 13.459], [2.048, 7.155, 2.996], [12.211, 8.85, 10.296], [1.744, 12.452, 7.935], [5.454, 11.712, 0.402], [12.43, 12.079, 0.036], [0.678, 8.666, 7.024], [5.891, 0.178, 9.673], [7.421, 2.445, 5.699], [10.249, 11.709, 11.289], [7.705, 7.883, 12.068], [14.18, 1.992, 11.537], [9.83, 11.082, 7.546], [12.761, 7.337, 3.95], [7.477, 9.138, 1.594], [6.396, 11.387, 10.839], [0.058, 4.249, 7.262], [2.92, 10.74, 4.646], [8.553, 1.681, 1.552], [3.848, 0.175, 6.29], [1.222, 9.498, 10.208], [10.621, 8.835, 14.319], [13.788, 11.585, 5.241], [6.313, 4.823, 9.624], [1.844, 0.753, 2.921], [0.518, 13.054, 11.098], [11.088, 6.737, 7.268], [7.686, 2.693, 12.487], [5.387, 13.015, 3.556], [10.974, 2.509, 7.28], [9.917, 4.904, 4.167], [0.159, 3.928, 3.502], [0.799, 10.889, 1.868], [4.427, 8.071, 10.35], [2.086, 1.448, 9.157], [12.547, 5.649, 0.857], [1.496, 4.706, 14.453], [5.25, 3.403, 0.438], [0.606, 7.995, 14.079], [8.022, 14.107, 12.9], [8.772, 5.622, 0.453], [11.971, 0.651, 2.404], [8.944, 12.672, 1.537], [6.568, 5.779, 3.496]]}}, "run_times": ["melt and quench on a learned NEP in LAMMPS, and an anneal on PET-MAD-S 1.6, 6 runs (98 to 102 atoms): 839 to 1,061 s each on 4 vCPUs (AMD EPYC).", "r²SCAN+rVV10 relaxation in VASP, 5 runs (98 to 102 atoms): 662 to 2,339 s each on 16 vCPUs (AMD EPYC).", "r²SCAN response to a field in VASP, 3 runs (98 to 102 atoms): 896 to 1,610 s each on 16 vCPUs (AMD EPYC, Intel Xeon).", "r²SCAN+rVV10 force constants in VASP, 3 runs (98 to 102 atoms): 415 to 604 s each on 16 vCPUs (AMD EPYC).", "r²SCAN+rVV10 elastic constants in VASP, 4 runs (98 to 102 atoms): 655 to 1,092 s each on 16 vCPUs (AMD EPYC, Intel Xeon).", "HSE06 levels in VASP, 3 runs (98 to 102 atoms): 147 to 196 s each on 16 vCPUs (AMD EPYC, Intel Xeon).", "r²SCAN optical spectrum in VASP, 3 runs (98 to 102 atoms): 347 to 614 s each on 16 vCPUs (AMD EPYC, Intel Xeon).", "r²SCAN+rVV10 elastic constants in VASP, with no result: 1,544 s on 16 vCPUs (AMD EPYC)."]}